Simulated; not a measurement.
{"formula": "BaSr(O2)2", "space_group": "C2/m", "property": "phonon spectrum", "method": {"name": "harmonic phonons by finite displacements in r²SCAN", "program": "Our DFT code for the forces and phonopy 4.13 for the interpolation, with our own scripts for the force constants and sums", "known_error": "In our tests of r²SCAN, 11 of 136 crystals with a measured structure had an imaginary mode, and in 7 crystals whose lowest mode was at 20i to 73i cm⁻¹, VASP's lay within 9 cm⁻¹ of it."}, "notes": ["The force constants are from frozen waves at 12 distinct wavevectors, on a superlattice that is at least 10 Å across.", "The LO–TO splitting is from Born charges and ε∞ found by perturbation theory in our DFT code with r²SCAN.", "The zone's boundary is listed only where a wave doubles the cell.", "The dispersion's lines are in the reciprocal axes of the conventional cell, and run from Γ up to the wave that doubles the primitive cell. A point with * is interpolated, which is least sure for the lowest branches, and can make a real mode imaginary. At ζ = 0 the longitudinal modes have their shift for that direction.", "A negative frequency is an imaginary one.", "Wavevectors q are in the reciprocal axes of the conventional cell.", "The remaining notes are on the crystal's structure and ground state.", "The gap in r²SCAN is typically 20 to 30% too narrow, by our tests."], "caution": "Some of these results are doubtful; see the notes after them.", "structure": {"cell": {"a": 6.689, "b": 5.196, "c": 5.378, "beta": 91.02}, "sites": [["Ba", "2a", 0, 0, 0], ["Sr", "2d", 0, 0.5, 0.5], ["O", "4i", 0.1111, 0, 0.4974], ["O", "4i", 0.3957, 0, 0.044]], "relaxed_in": "r²SCAN", "starting_structure": "a calculated one from the Open Quantum Materials Database"}, "values": {"has_imaginary_modes": true, "most_imaginary_frequency_cm-1": -124, "most_imaginary_at": "q = (1/2, 1/2, 1/2)", "highest_frequency_cm-1": 910, "optical_frequencies_at_gamma_cm-1": [55, 69, 105, 130, 142, 162, 177, 199, 219, 240, 245, 246, 302, 904, 910], "frequencies_at_zone_boundary_cm-1": {"q = (1/2, 1/2, 1/2)": [-124, -73, 76, 83, 98, 146, 157, 171, 178, 196, 234, 236, 253, 260, 306, 353, 903, 908], "q = (1, 0, 1/2)": [-101, -49, 105, 109, 112, 115, 129, 188, 202, 213, 215, 245, 262, 271, 279, 289, 903, 909], "q = (0, 0, 1/2)": [-90, 44, 49, 64, 82, 83, 124, 133, 165, 185, 209, 227, 248, 294, 298, 342, 904, 908], "q = (1/2, 1/2, 0)": [-82, 73, 86, 97, 116, 135, 150, 153, 186, 201, 221, 223, 250, 262, 287, 345, 904, 908], "q = (1, 0, 0)": [-29, 63, 73, 86, 110, 129, 133, 177, 189, 199, 213, 228, 238, 271, 284, 293, 904, 909]}, "dispersion_cm-1": {"(ζ, 0, 0)": {"ζ = 0": [0, 0, 0, 65, 69, 105, 130, 142, 177, 199, 218, 219, 243, 246, 302, 350, 904, 910], "ζ = 1/4*": [28, 32, 50, 61, 78, 113, 139, 146, 181, 195, 219, 227, 240, 251, 301, 342, 904, 909], "ζ = 1/2*": [16, 50, 56, 86, 110, 124, 131, 173, 186, 190, 215, 236, 238, 260, 299, 319, 905, 909], "ζ = 3/4*": [-25, 61, 69, 88, 116, 130, 131, 181, 189, 193, 213, 233, 238, 268, 294, 295, 904, 909], "ζ = 1": [-29, 63, 73, 86, 110, 129, 133, 177, 189, 199, 213, 228, 238, 271, 284, 293, 904, 909]}, "(0, ζ, 0)": {"ζ = 0": [0, 0, 0, 55, 69, 105, 142, 162, 177, 184, 199, 219, 240, 245, 302, 388, 904, 910], "ζ = 1/4*": [-41, 40, 47, 73, 85, 126, 136, 173, 179, 189, 217, 220, 239, 247, 284, 375, 904, 909], "ζ = 1/2*": [-89, 65, 76, 96, 122, 129, 144, 177, 184, 202, 220, 229, 246, 257, 268, 341, 903, 909], "ζ = 7/12*": [-90, 70, 83, 103, 118, 127, 147, 177, 183, 209, 223, 225, 244, 259, 272, 328, 903, 909], "ζ = 3/4*": [-73, 72, 86, 104, 107, 122, 144, 177, 182, 217, 222, 223, 234, 272, 283, 298, 904, 909], "ζ = 1": [-29, 63, 73, 86, 110, 129, 133, 177, 189, 199, 213, 228, 238, 271, 284, 293, 904, 909]}, "(0, 0, ζ)": {"ζ = 0": [0, 0, 0, 63, 69, 105, 130, 142, 162, 199, 219, 226, 241, 246, 302, 369, 904, 910], "ζ = 1/8*": [12, 19, 21, 62, 66, 104, 130, 131, 162, 203, 209, 227, 246, 252, 301, 367, 904, 909], "ζ = 1/4*": [-42, 35, 39, 62, 64, 101, 116, 132, 163, 196, 208, 227, 247, 270, 300, 359, 904, 909], "ζ = 3/8*": [-78, 45, 45, 64, 69, 93, 120, 132, 164, 188, 209, 227, 248, 286, 298, 348, 904, 909], "ζ = 1/2": [-90, 44, 49, 64, 82, 83, 124, 133, 165, 185, 209, 227, 248, 294, 298, 342, 904, 908]}}, "density_of_states": {"bin_width_cm-1": 50, "percent_of_modes": [2, 14, 14, 15, 17, 13, 4, 2, 0, 0, 0, 0, 0, 0, 0, 0, 0, 0, 11], "percent_imaginary": 8.1}, "mean_frequency_cm-1": null, "zero_point_energy_meV_per_atom": null, "vibrational_entropy_J_per_K_mol_atoms": null, "isochoric_heat_capacity_J_per_K_mol_atoms": null}, "ground_state": {"method": "r²SCAN", "program": "our DFT code", "energy_above_hull_meV_per_atom": 37, "magnetic_order": "none"}, "notes_on_the_results": {"notes": ["There are imaginary modes at 11 of the 12 wavevectors that were calculated. The lowest calculated mode is 124i cm⁻¹ at q = (1/2, 1/2, 1/2). It has 70% of its kinetic energy on O and 29% on Sr. O moves furthest. So the crystal would distort at 0 K, unless zero-point motion prevents it. Heat can make such a structure stable, which harmonic phonons can't show.", "The optical frequencies at Γ are without the shift of the longitudinal modes, which takes none above the highest.", "The sums over the modes don't count as values, since they need every mode to be real. With every imaginary mode, which is 8.1% of all, taken as a real one of the same size, the sums over the zone give a mean frequency of 256 cm⁻¹, a zero-point energy of 47.6 meV per atom, and at 298 K an entropy of 30.2 and a heat capacity of 21.3 J/(K·mol of atoms). The lowest gap in the spectrum runs from 388 to 903 cm⁻¹."]}, "run_times": {"this_property": ["Our DFT code, r²SCAN single point, 68 runs: from 6 s (6 atoms, 144 k-points) to 28 s (18 atoms, 48 k-points) on 4 vCPUs (AMD EPYC), summing to 17 min.", "Our DFT code, r²SCAN single point, 33 runs (36 atoms, 24 k-points): 14 to 20 s each on 16 vCPUs (AMD EPYC), summing to 9.2 min.", "Our DFT code, r²SCAN DFPT permittivity and Born charges with their ground state (6 atoms, 108 k-points, further k-points of its own for the field's response): 6 s on 16 vCPUs (AMD EPYC).", "phonopy, phonon spectrum and thermal properties from given force constants (6 atoms): 3 s on 4 vCPUs (AMD EPYC).", "phonopy, phonon density of states from given force constants (6 atoms): 2 s on 4 vCPUs (AMD EPYC).", "phonopy, phonon dispersion from given force constants (6 atoms): 2 s on 4 vCPUs (AMD EPYC).", "Together these used 3.6 vCPU-hours."]}}